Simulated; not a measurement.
{"formula": "NiHfON", "space_group": "P2_1/m", "property": "band gap", "method": {"name": "HSE06, without phonons or spin–orbit coupling", "program": "dft", "known_error": "We have no test on such magnets, and in our tests on 44 magnetic insulators of 3d metals HSE06 missed the measured gap by 0.7 eV on average."}, "notes": ["Whether the gap is direct is judged in the zone of the magnetic cell, which is twice as large as the crystal's primitive cell and folds its bands.", "If this gap lies between the filled and the empty d levels of Ni, HSE06 may overstate it, since in pyrite it sets such levels over 1 eV farther apart than GW does (Zhang and Jiang, 2021, Front. Chem. 9, 747972).", "HSE06 can hold up moments and open a false gap in a compound that is really a metal, as many with one d electron or a mixed valence are."], "caution": "The crystal's structure or ground state is in some doubt; see the notes after the results.", "structure": {"cell": {"a": 3.13, "b": 3.428, "c": 7.808, "beta": 90.44}, "sites": [["Ni", "2e", 0.2473, 0.25, 0.0634], ["Hf", "2e", 0.7545, 0.25, 0.6668], ["O", "2e", 0.2504, 0.25, 0.4885], ["N", "2e", 0.7482, 0.25, 0.2065]], "relaxed_in": "r²SCAN", "starting_structure": "a calculated one from the Open Quantum Materials Database"}, "values": {"band_gap_eV": 0.83, "gap_type": "indirect", "least_direct_gap_eV": 1.26, "sizes_of_the_largest_moments_within_atomic_spheres_μB": {"Ni": 0.74}}, "ground_state": {"method": "r²SCAN", "program": "dft", "energy_above_hull_meV_per_atom": 504, "band_gap_eV": 0.0, "band_gap_with_spin_orbit_eV": 0.0, "magnetic_order": "antiferromagnetic"}, "notes_on_the_results": {"notes": ["The structure was relaxed as a metal's, since r²SCAN leaves it no gap.", "The remaining notes are on the crystal's structure and ground state.", "The crystal's structure is within 0.1 Å of space group Pmmn.", "The crystal's relaxation began in space group P4/nmm with 8 atoms in the primitive cell, and didn't keep that symmetry.", "DFT often gives a metal weak moments that the real one lacks, so this one's may not be real.", "Against the structure on which the magnetic orders were first compared, the lowest one's relaxation strains the crystal by up to 4.8% and shifts atoms by up to 0.50 Å."]}, "run_times": {"this_property": ["HSE06 single point with band energies, 3 runs (16 atoms, 96 k-points, spin-polarised): from 1.7 min (bands at 11 k-points) to 2.4 min (bands at 14 k-points) on 16 vCPUs (AMD EPYC), summing to 5.9 min.", "PBEsol+U single point, 2 runs (16 atoms, 18 k-points, spin-polarised): 9 s each on 4 vCPUs (AMD EPYC).", "PBEsol+U search for the lowest filling of the orbitals (16 atoms, 18 k-points, spin-polarised, light settings): 32 s on 4 vCPUs (AMD EPYC).", "HSE06 single point with band energies (16 atoms, 96 k-points, bands at 11 k-points, spin-polarised): 14 min on 16 vCPUs (Intel Xeon).", "Together these used 5.3 vCPU-hours."]}}